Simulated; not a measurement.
{"formula": "Cs4ICl3", "space_group": "Cmmm", "property": "relaxed structure and formation energy", "method": {"name": "r²SCAN+rVV10", "program": "dft"}, "notes": ["A learned potential took the relaxation's first steps, and DFT finished it. No distortion of lower symmetry was looked for, except any that an order of spins or orbitals brings, so the crystal may be unstable against one.", "The values with spin–orbit coupling rest on a further run, with no atom moved. All the others leave it out.", "The hull is built from a list of measured and predicted phases of these elements, in the same method. Most of those were relaxed by a learned potential and then loosely by DFT, which in a few left the potential's cell as it was.", "A label such as Cs1 counts that element's sites, in the structure's order.", "The formation energy is relative to bcc Cs, solid I₂ and Cl₂ molecules.", "Our list of phases has no other structure of this formula, so none was compared.", "The gap of a halide in r²SCAN+rVV10 is typically 25 to 35% too narrow, by our tests.", "With spin–orbit coupling a gap in r²SCAN+rVV10 is usually too narrow, so it needn't be nearer the real one than the gap without."], "structure": {"cell": {"a": 10.066, "b": 14.25, "c": 5.037}, "sites": [["Cs", "4g", 0.2292, 0, 0], ["Cs", "4j", 0, 0.2402, 0.5], ["I", "2c", 0.5, 0, 0.5], ["Cl", "2d", 0, 0, 0.5], ["Cl", "4e", 0.25, 0.25, 0]], "relaxed_in": "r²SCAN+rVV10", "before_relaxation": {"source": "a calculated one from the Alexandria database", "space_group": "Cmmm", "cell": {"a": 10.422, "b": 14.603, "c": 5.084}, "sites": [["Cs", "4g", 0.2303, 0, 0], ["Cs", "4j", 0, 0.2416, 0.5], ["I", "2c", 0.5, 0, 0.5], ["Cl", "2d", 0, 0, 0.5], ["Cl", "4e", 0.25, 0.25, 0]]}}, "values": {"formation_energy_eV_per_atom": -2.148, "energy_above_hull_meV_per_atom": 58, "cohesive_energy_eV_per_atom": 3.21, "band_gap_eV": 4.64, "gap_is_direct": true, "least_direct_gap_eV": 4.64, "density_g_per_cm3": 3.52, "volume_Å3_per_atom": 45.16, "magnetic_order": "none", "formation_energy_with_spin_orbit_eV_per_atom": -2.145, "band_gap_with_spin_orbit_eV": 4.42, "least_direct_gap_with_spin_orbit_eV": 4.42, "dimensions_of_bonding": 3, "is_polar": false, "nearest_neighbours_Å": {"Cs–Cl": 3.42, "Cs–I": 3.7}, "neighbours": {"Cs1": "4 Cl (2 at 3.42 and 2 at 3.57 Å) and 2 I at 3.71 Å [CsCl₄I₂ octahedron, angles 85 to 95°]", "Cs2": "5 Cl (1 at 3.42 and 4 at 3.56 Å) and 1 I at 3.70 Å [CsCl₅I octahedron]", "I": "6 Cs (2 at 3.70 and 4 at 3.71 Å)", "Cl1": "6 Cs at 3.42 Å", "Cl2": "6 Cs (4 at 3.56 and 2 at 3.57 Å)"}, "lowest_mixture_of_other_formulas": [{"formula": "CsCl", "space_group": "Pm-3m", "share_of_atoms": 0.75, "formation_energy_eV_per_atom": -2.341, "structure_is_from": "the Materials Project"}, {"formula": "CsI", "space_group": "Pm-3m", "share_of_atoms": 0.25, "formation_energy_eV_per_atom": -1.802, "structure_is_from": "the Materials Project"}], "energy_above_that_mixture_meV_per_atom": 58}, "notes_on_the_results": {"notes": ["The relaxed crystal is itself among the listed phases, one from Alexandria.", "No moments survive from a start with parallel spins.", "The band gap is direct, at Γ."], "on_the_method": {"known_error": "On compounds with a large volume per atom in our tests, it missed measured formation enthalpies by 0.06 eV per atom and volumes by 1.7% on average. Its competing phases and elements may have used any of our builds. Put on one zero, their energies agreed within 0.13 meV per atom in nine of ten, but about one magnetic run in fifty ended in another state."}}, "run_times": {"relaxation_and_ground_state": ["The learned potential PET-MAD, first guess at the structure, which DFT may not use (8 atoms): 15 s on 4 vCPUs (AMD EPYC).", "r²SCAN+rVV10 single point, 2 runs (8 atoms): 6 s (16 k-points) and 12 s (32 k-points, spin-polarised) on 4 vCPUs (AMD EPYC).", "r²SCAN+rVV10 relaxation (8 atoms, 32 k-points, 5 steps): 14 s on 4 vCPUs (AMD EPYC).", "r²SCAN+rVV10 relaxation (8 atoms, 120 k-points, 2 steps): 8 s on 16 vCPUs (AMD EPYC).", "r²SCAN+rVV10 single point with band energies, 2 runs (8 atoms, 32 k-points): 8 s (bands at 4 k-points) and 12 s (bands at 33 k-points) on 4 vCPUs (AMD EPYC).", "r²SCAN+rVV10+SOC single point with band energies, 2 runs (8 atoms, 16 k-points): 7 s (bands at 9 k-points) and 8 s (with a search for the band edges over many further k-points) on 16 vCPUs (AMD EPYC).", "Together these used 11 vCPU-minutes."]}}